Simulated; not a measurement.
{"formula": "CaTiF6", "space_group": "Fm-3m", "property": "electronic permittivity and Born charges", "method": {"name": "HSE06 perturbation theory, with the ions held, on the structure from r²SCAN", "program": "dft", "known_error": "In our tests of HSE06 on 19 crystals without moments, the electronic permittivity was typically 2% from the measured one, and at worst 35% too low."}, "notes": ["The indices and the reflectance, at normal incidence, hold well below the gap and above the vibrations, and the polarisability is by Clausius and Mossotti's relation.", "Tensors have x along a and y in the plane of a and b, and a Born tensor is that of the atom at its site's listed position, with a row for each direction of the field.", "The structure's stability wasn't tested in HSE06.", "The remaining notes are on the crystal's structure and ground state.", "A measured crystal that otherwise matches it is reported with a distortion to a lower symmetry, which the calculated one lacks.", "The gap of a halide in r²SCAN is typically 25 to 35% too narrow, by our tests."], "values": {"electronic_permittivity": 1.97, "refractive_index": 1.4, "principal_refractive_indices": [1.403, 1.403, 1.403], "birefringence": 0.0, "reflectance_below_the_gap": 0.028, "electronic_polarisability_Å3_per_formula_unit": 8.15, "electronic_permittivity_tensor": [[1.97, 0, 0], [0, 1.97, 0], [0, 0, 1.97]], "born_charges_e": [{"site": "Ca", "mean": 2.68}, {"site": "Ti", "mean": 4.48}, {"site": "F", "mean": -1.19, "tensor": [[-2.38, 0, 0], [0, -0.6, 0], [0, 0, -0.6]]}]}, "structure": {"cell": {"a": 8.241}, "sites": [["Ca", "4a", 0, 0, 0], ["Ti", "4b", 0.5, 0.5, 0.5], ["F", "24e", 0.2731, 0, 0]], "relaxed_in": "r²SCAN", "starting_structure": "a calculated one from the Alexandria database"}, "ground_state": {"method": "r²SCAN", "program": "dft", "energy_above_hull_meV_per_atom": 0, "magnetic_order": "none"}, "run_times": {"this_property": ["HSE06 single point (8 atoms, 16 k-points): 6 s on 16 vCPUs (Intel Xeon).", "HSE06 DFPT permittivity and Born charges with their ground state (8 atoms, 16 k-points, further k-points of its own for the field's response): 13 s on 16 vCPUs (Intel Xeon).", "Together these used 5.1 vCPU-minutes."]}}